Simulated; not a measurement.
{"formula": "CuGaTeSe", "space_group": "R3m", "property": "Seebeck coefficient against doping and temperature", "of": {"carriers": "holes"}, "method": {"name": "Boltzmann equation at a constant relaxation time, on r²SCAN's bands with spin–orbit coupling and without rVV10", "program": "The DFT code and BoltzTraP2 26.3.1", "known_error": "In our tests on six undoped semimetals at 300 K, it had the wrong sign in four, and missed the measured coefficients by 9 to 177 μV/K. In later tests with the DFT code on ScAs and WSi₂, whose bands overlap by over 1 eV, it had the right signs, and missed their small coefficients by up to 7 μV/K. Our only test on a doped crystal whose bands overlap by over 0.1 eV in r²SCAN was Cu₃SbSe₄, which is really a semiconductor, and there it missed measured coefficients by up to 340 μV/K."}, "notes": ["BoltzTraP2 interpolated the bands from 725 k-points that symmetry leaves distinct, and misses further points near the edges by about 6 meV.", "Each mass is that of one parabolic band with as many holes and the same conductivity or Seebeck coefficient. Those are of the holes alone, and count the undoped crystal's own among them.", "The values without an axis are for grains of all orientations side by side.", "While one sign of carrier conducts, the coefficient depends on how the relaxation time changes with energy, and not on its length. The second set of values has scattering in proportion to the density of states, which in doped crystals missed measurements by more, nearly always falling short, and sometimes had the wrong sign. Among undoped semimetals it had the measured sign in CoSi, NbP, NbAs, TaAs and ScAs, but on r²SCAN's bands not in Fe₂VAl.", "Doping only moves the Fermi level in the static crystal's bands, which is crude at 10²¹ per cm³. Phonon drag and polarons are left out, and whether the crystal can be so doped or so heated isn't calculated.", "The remaining notes are on the crystal's structure and ground state.", "r²SCAN+rVV10 puts Cu's and Ag's filled d levels too high, so such a compound's gap is typically 0.6 to 1.1 eV too narrow, and can close."], "caution": "Some of these results are doubtful; see the notes after them.", "values": {"net_doping_per_cm3": [1e+18, 1e+19, 1e+20, 1e+21], "seebeck_coefficient_microvolt_per_K": {"300 K": [-40, -40, -36, 24], "600 K": [-59, -59, -53, 20], "900 K": [-61, -60, -56, 7]}, "seebeck_coefficient_with_scattering_by_density_of_states_microvolt_per_K": {"300 K": [-21, -21, -17, 12], "600 K": [-26, -26, -22, 19], "900 K": [-29, -29, -25, 15]}, "seebeck_coefficient_by_axis_microvolt_per_K": {"a": {"300 K": [-31, -30, -26, 26], "600 K": [-46, -46, -40, 29], "900 K": [-46, -45, -40, 22]}, "c": {"300 K": [-77, -77, -78, 6], "600 K": [-110, -110, -111, -53], "900 K": [-122, -122, -122, -94]}}, "conductivity_over_relaxation_time_1e18_per_ohm_m_s": {"300 K": [46, 45, 43, 42], "600 K": [54, 53, 51, 47], "900 K": [63, 63, 61, 55]}, "conductivity_over_relaxation_time_by_axis_1e18_per_ohm_m_s": {"a": {"300 K": [54, 54, 52, 57], "600 K": [64, 64, 62, 62], "900 K": [76, 76, 74, 72]}, "c": {"300 K": [28, 28, 25, 13], "600 K": [33, 33, 30, 16], "900 K": [38, 38, 36, 21]}}, "undoped_seebeck_coefficient_microvolt_per_K": {"300 K": -40, "600 K": -59, "900 K": -61}, "undoped_seebeck_coefficient_with_scattering_by_density_of_states_microvolt_per_K": {"300 K": -21, "600 K": -26, "900 K": -29}, "undoped_seebeck_coefficient_by_axis_microvolt_per_K": {"a": {"300 K": -31, "600 K": -46, "900 K": -46}, "c": {"300 K": -77, "600 K": -110, "900 K": -122}}, "undoped_conductivity_over_relaxation_time_1e18_per_ohm_m_s": {"300 K": 46, "600 K": 54, "900 K": 63}, "undoped_conductivity_over_relaxation_time_by_axis_1e18_per_ohm_m_s": {"a": {"300 K": 54, "600 K": 64, "900 K": 76}, "c": {"300 K": 28, "600 K": 33, "900 K": 38}}, "undoped_carriers_of_each_sign_per_cm3": {"300 K": 2.7e+20, "600 K": 3.9e+20, "900 K": 5.3e+20}, "fermi_level_below_the_valence_band_top_eV": {"300 K": [0.2, 0.2, 0.22, 0.34], "600 K": [0.21, 0.21, 0.22, 0.34], "900 K": [0.22, 0.22, 0.23, 0.34]}, "conductivity_mass_in_electron_masses": {"300 K": [0.45, 0.46, 0.48, 0.69], "600 K": [0.56, 0.56, 0.57, 0.73], "900 K": [0.65, 0.65, 0.66, 0.77]}, "seebeck_mass_in_electron_masses": {"300 K": [1.0, 1.0, 1.0, 1.1], "600 K": [1.1, 1.1, 1.1, 1.1], "900 K": [1.1, 1.1, 1.1, 1.2]}, "highest_power_factor_over_relaxation_time_1e10_W_per_m_K2_s": {"300 K": 2.4, "600 K": 1.8, "900 K": 0.29}, "doping_at_that_power_factor_per_cm3": {"300 K": 1e+21, "600 K": 1e+21, "900 K": 1e+21}, "seebeck_coefficient_at_that_power_factor_microvolt_per_K": {"300 K": 24, "600 K": 20, "900 K": 7}, "overlap_of_these_bands_eV": 0.3}, "structure": {"cell": {"a": 4.142, "c": 19.893}, "sites": [["Cu", "3a", 0, 0, 0], ["Ga", "3a", 0, 0, 0.4973], ["Te", "3a", 0, 0, 0.3687], ["Se", "3a", 0, 0, 0.8782]], "relaxed_in": "r²SCAN+rVV10", "starting_structure": "a calculated one from the Alexandria database"}, "ground_state": {"method": "r²SCAN+rVV10", "program": "dft", "energy_above_hull_meV_per_atom": 114, "magnetic_order": "none"}, "notes_on_the_results": {"notes": ["The undoped crystal's own electrons and holes change the coefficient by 10 μV/K or more up to 10²⁰ per cm³ at 300 K, up to 10²¹ at 600 K and up to 10²¹ at 900 K, and the second set's often at heavier doping and lower temperature too. Those values, of which some even have their sign reversed, hang on the overlap, and on giving electrons and holes the same relaxation time. r²SCAN can close a real gap. HSE06 gives these bands no gap.", "The bands have an overlap of 0.30 eV, against an overlap of 0.49 eV without spin–orbit coupling. A narrow gap or an overlap can change much with the method, and these results with it.", "Within 0.3 eV of their top, the valence bands have maxima at Γ (one valley), at a point near k = (0, 0.1, 1.15) (6 valleys, in one spin–orbit branch, 0.15 eV lower) and at a point near k = (0, 0.12, 1.1) (6 valleys, in one spin–orbit branch, 0.24 eV lower). Here k is in the reciprocal axes of the conventional cell. Valleys with a barrier of under 15 meV between them count as one. Where the coupling parts the spins, a valley that is named for a point may lie beside it.", "If the real crystal has a gap, even HSE06 may leave it too narrow or closed, since the structure was relaxed without one, which can move the bonds that set it.", "The undoped values hang on the overlap, and the coefficient above all on the assumption that electrons and holes have the same relaxation time.", "The highest power factor is sought among the dopings of 10¹⁷ to 10²¹ per cm³ that give the coefficient the carriers' own sign, and leave the Fermi level within 0.5 eV of the overlap. At 300, 600 and 900 K it is still rising at one of those limits. At 300, 600 and 900 K its coefficient is under 100 μV/K in size, so the carriers' own conduction of heat would leave a poor thermoelectric.", "The remaining notes are on the crystal's structure and ground state.", "Another structure of this formula, one from the Materials Project in space group I2_12_12_1, lies 91 meV per atom below the crystal.", "Spin–orbit coupling takes the ground state's density of states at the Fermi level from 0.24 to 0.18 per eV per atom."]}, "run_times": {"this_property": ["r²SCAN single point, 2 runs (4 atoms): 7 s (108 k-points) and 63 s (2,048 k-points) on 4 vCPUs (Intel Xeon).", "r²SCAN single point with band energies, 3 runs (4 atoms, 500 k-points): from 17 s (bands at 30 k-points) to 35 s (bands at 213 k-points) on 4 vCPUs (Intel Xeon), summing to 72 s.", "r²SCAN single point with band energies (4 atoms, 500 k-points, bands at 836 k-points): 33 s on 16 vCPUs (Intel Xeon).", "r²SCAN+SOC single point with band energies, 4 runs (4 atoms, 500 k-points): from 17 s (bands at 48 k-points) to 48 s (bands at 268 k-points) on 16 vCPUs, summing to 1.9 min.", "BoltzTraP2, band interpolation and Boltzmann transport (4 atoms, 8 bands, 725 irreducible k-points): 33 s on 4 vCPUs (AMD EPYC).", "BoltzTraP2, band interpolation and search for valleys (4 atoms, 8 bands, 725 irreducible k-points): 26 s on 4 vCPUs (AMD EPYC).", "Together these used 52 vCPU-minutes."]}}